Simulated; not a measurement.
{"formula": "ZnZr(SO4)3", "space_group": "R3c", "property": "surface energy and band edges", "of": {"face": "(1 1 -2 6)", "terminations": ["O (out of 3 O), with O (out of 3 O) at 0.72 Å, 2 O at 1.07 Å, SO2 (out of S2O2) at 1.31 Å, O at 1.48 Å, 2 Zn at 1.61 Å, SO2 at 1.73 Å, SO3 at 2.10 Å, 2 Zr at 2.36 Å, S2O2 (out of S2O3) at 2.53 Å and 3 O at 2.85 Å beneath it as cut", "O (out of S2O3), with O at 0.60 Å, S (out of S2O2) at 1.09 Å, O at 1.50 Å, 2 O (out of 3 O) at 1.67 Å, 2 O at 2.14 Å, O at 2.22 Å, 2 O (out of 3 O) at 2.47 Å and S2O3 at 2.80 Å beneath it as cut"]}, "method": {"name": "r²SCAN on a slab", "program": "dft"}, "notes": ["The cut isn't flat, but goes round some atoms.", "The slab's two sides differ, so its energy and stress are their means, and any pair of numbers is in the order of the terminations.", "The slab is bare and stoichiometric. A learned potential (PET-OMat) chose its cut.", "The remaining notes are on the crystal's structure and ground state.", "The gap in r²SCAN is typically 20 to 30% too narrow, by our tests."], "caution": "Some of these results are doubtful; see the notes after them.", "structure": {"cell": {"a": 8.74, "c": 22.583}, "sites": [["Zn", "6a", 0, 0, 0.0005], ["Zr", "6a", 0, 0, 0.2105], ["S", "18b", 0.0121, 0.2945, 0.1021], ["O", "18b", 0.0285, 0.2083, 0.7615], ["O", "18b", 0.0384, 0.2132, 0.0501], ["O", "18b", 0.1534, 0.4644, 0.8222], ["O", "18b", 0.1598, 0.4693, 0.112]], "relaxed_in": "r²SCAN", "starting_structure": "a calculated one from the Materials Project", "slab": {"atoms": 204, "thickness_A": 17.1, "surface_cell": {"a": 12.59, "b": 15.14, "gamma": 113.6}}}, "values": {"mean_surface_energy_J_per_m2": null, "ionisation_energy_eV": null, "electron_affinity_eV": null}, "ground_state": {"method": "r²SCAN", "program": "dft", "energy_above_hull_meV_per_atom": 0, "magnetic_order": "none"}, "notes_on_the_results": {"notes": ["As cut, the slab has an electric field inside, from a polar cut or from charge that passes between its sides, and it wasn't relaxed. Another termination of this face needn't have one. Such a field tilts a slab's levels, and makes its energy depend on its thickness. So its figures are unreliable, and none is given as a value.", "The cut breaks 3.4 Zn–O (2.05 Å) and 3.4 Zr–O (2.06 to 2.09 Å) bonds per nm², for the two new faces together."], "on_the_method": {"known_error": "None applies, since it gives no value."}}, "run_times": {"this_property": ["The learned potential PET-OMat, first guess at the structure, which DFT may not use (34 atoms): 9 s on 4 vCPUs (Intel Xeon).", "The learned potential PET-OMat, screening and relaxations of candidate slabs, 7 runs: from 11 s (at most 128 atoms) to 13 min (at most 128 atoms, 8 faces) on 16 vCPUs, summing to 45 min.", "r²SCAN single point, 15 runs: from 23 s (102 atoms, 2 k-points, cell with vacuum) to 35 min (204 atoms, 20 k-points, cell with vacuum) on 16 vCPUs (Intel Xeon), summing to 81 min.", "r²SCAN single point, 5 runs (34 atoms, 36 k-points): 47 to 89 s each on 4 vCPUs (Intel Xeon), summing to 5.5 min.", "r²SCAN relaxation in a fixed cell, 2 runs (4 k-points, cell with vacuum): 4.0 min (102 atoms, 12 steps) and 14 min (170 atoms, 17 steps) on 16 vCPUs (Intel Xeon).", "r²SCAN single point with band energies (170 atoms, 6 k-points, bands at 14 k-points, cell with vacuum): 4.8 min on 16 vCPUs (Intel Xeon).", "r²SCAN single point with band energies (34 atoms, 16 k-points, bands at 1 k-point): 19 s on 4 vCPUs (Intel Xeon).", "HSE06 single point, 2 runs: 37 s (34 atoms, 16 k-points) and 3.4 min (102 atoms, 2 k-points, cell with vacuum) on 16 vCPUs (Intel Xeon).", "Together these used 41 vCPU-hours.", "These runs were for 5 cuts of its faces together."]}}